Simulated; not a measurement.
{"formula": "ScCoP", "space_group": "P-62m", "property": "relaxed structure and formation energy", "method": {"name": "r²SCAN", "program": "dft", "known_error": "On magnetic metals in our tests, it missed measured formation enthalpies by 0.08 eV per atom and volumes by 2% on average. Its competing phases and elements may have used any of our builds. Put on one zero, their energies agreed within 0.13 meV per atom in nine of ten, but about one magnetic run in fifty ended in another state."}, "notes": ["A learned potential took the relaxation's first steps, and DFT finished it. No distortion of lower symmetry was looked for, except any that an order of spins or orbitals brings, so the crystal may be unstable against one.", "The hull is built from a list of measured and predicted phases of these elements, in the same method. Most of those were relaxed by a learned potential and then loosely by DFT, which in a few left the potential's cell as it was.", "In our tests the cohesive energies of 22 transition metals missed by 0.4 eV per atom on average, and a compound carries its elements' errors in proportion.", "The states at the Fermi level are averaged over about 0.1 eV.", "A label such as P1 counts that element's sites, in the structure's order.", "The formation energy is relative to hcp Sc (ferromagnetic in r²SCAN, unlike the real metal; the moments lower that metal by about 40 meV per Sc atom), ferromagnetic fcc Co (lower in r²SCAN than its usual form) and black P (measured enthalpies usually start from red P or else from white P, which lies higher).", "r²SCAN puts the magnetic metals Cr, Fe and Co too low in energy beside many of their compounds, so one that has been made can seem unstable, most of all where that element is among its competing phases. In our tests, the formation energies of CoSb, Co₂P, Zr₂Co, HfCo₂, FeGe, FeSi and Cr₃Si lay about 0.1 to 0.2 eV per atom above measured ones, but those of Pt's alloys with Cr or Fe (CrPt₃, FePt, FePt₃ and Fe₃Pt) lay about as far below.", "r²SCAN can give a metal moments that are too large, or that the real one lacks, and can choose the wrong order."], "values": {"formation_energy_eV_per_atom": -1.139, "energy_above_hull_meV_per_atom": 11, "cohesive_energy_eV_per_atom": 5.19, "band_gap_eV": 0.0, "states_at_fermi_level_per_eV_per_atom": 0.16, "unenhanced_sommerfeld_coefficient_mJ_per_K2_per_mol_of_atoms": 0.38, "density_g_per_cm3": 5.42, "volume_Å3_per_atom": 13.77, "magnetic_order": "antiferromagnetic", "kind_of_order_is_decided_in_this_method": true, "net_moment_μB_per_formula_unit": 0.0, "dimensions_of_bonding": 3, "is_polar": false, "nearest_neighbours_Å": {"Co–P": 2.37, "Sc–P": 2.59}, "neighbours": {"Sc": "5 P (1 at 2.59 and 4 at 2.62 Å), 6 Co (2 at 2.82 and 4 at 2.90 Å) and 4 Sc at 3.27 Å", "Co": "4 P (2 at 2.37 and 2 at 2.43 Å), 2 Co at 2.63 Å and 6 Sc (2 at 2.82 and 4 at 2.90 Å) [CoP₄ tetrahedron, angles 96 to 115°]", "P1": "6 Co at 2.37 Å and 3 Sc at 2.59 Å [PCo₆Sc₃ tricapped trigonal prism]", "P2": "3 Co at 2.43 Å and 6 Sc at 2.62 Å [PCo₃Sc₆ tricapped trigonal prism]"}, "lowest_mixture_of_other_formulas": [{"formula": "ScP", "space_group": "Fm-3m", "share_of_atoms": 0.667, "formation_energy_eV_per_atom": -1.693, "structure_is_from": "the Materials Project"}, {"formula": "Co", "share_of_atoms": 0.333}], "energy_above_that_mixture_meV_per_atom": -11}, "structure": {"cell": {"a": 6.269, "c": 3.642}, "sites": [["Sc", "3f", 0.4135, 0, 0], ["Co", "3g", 0.758, 0, 0.5], ["P", "1a", 0, 0, 0], ["P", "2d", "1/3", "2/3", 0.5]], "relaxed_in": "r²SCAN", "before_relaxation": {"source": "a calculated one from the Alexandria database", "space_group": "P-62m", "cell": {"a": 6.197, "c": 3.706}, "sites": [["Sc", "3f", 0.4201, 0, 0], ["Co", "3g", 0.7604, 0, 0.5], ["P", "1a", 0, 0, 0], ["P", "2d", "1/3", "2/3", 0.5]]}}, "notes_on_the_results": {"notes": ["Through its 5 P, Sc shares edges with 6 Sc and 6 Co, and corners with 10 Sc (Sc–P–Sc 120 to 138°) and 6 Co. Through its 4 P, Co shares edges with 6 Sc and 2 Co, and corners with 6 Sc and 10 Co (Co–P–Co 100 to 143°).", "The crystal lies 11 meV per atom above another structure of this formula, one from the Materials Project in space group Pnma. That structure has a formation energy of −1.150 eV per atom and 13.7 Å³ per atom, and is listed with 12 atoms in its primitive cell. On its own mesh of k-points, that structure's gap is zero in r²SCAN (a full calculation may find another magnetic order, and a gap that differs by about 1 eV). The Materials Project or the COD lists a sample in that space group.", "The relaxed crystal is itself among the listed phases, one built by analogy with a form of ScIrP.", "It has no gap, as the valence and conduction bands overlap, by at least 0.52 eV."]}, "run_times": {"relaxation_and_ground_state": ["The learned potential PET-OMat, first guess at the structure, which DFT may not use (9 atoms): 14 s on 4 vCPUs (Intel Xeon).", "r²SCAN single point, 7 runs (9 atoms): from 14 s (539 k-points, light settings) to 55 s (896 k-points, spin-polarised) on 4 vCPUs (Intel Xeon), summing to 3.0 min.", "r²SCAN single point, 9 runs (spin-polarised): from 16 s (18 atoms, 294 k-points, light settings) to 85 s (18 atoms, 264 k-points, light settings) on 16 vCPUs (Intel Xeon), summing to 6.5 min.", "r²SCAN relaxation, 2 runs (spin-polarised): 16 s (9 atoms, 360 k-points, 6 steps) and 44 s (18 atoms, 180 k-points, 5 steps) on 16 vCPUs.", "r²SCAN single point with band energies, 4 runs (18 atoms, 448 k-points, spin-polarised): from 28 s (bands at 14 k-points) to 1.9 min (bands at 250 k-points) on 16 vCPUs (Intel Xeon), summing to 4.2 min.", "Together these used 3.3 vCPU-hours."]}}